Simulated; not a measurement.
{"material": "Cu on diamond(111)", "family": "contacts to diamond", "design": {"semiconductor": "diamond", "face": "(111)", "contact": "Cu", "termination": null}, "name": "Cu on diamond(111)", "semiconductor": "diamond", "semiconductor_face": "(111)", "contact": "Cu", "contact_structure": "fcc", "contact_space_group": "Fm-3m", "spin": "none, so any magnetic order is left out", "terminating_element": null, "segregated_element": null, "method": "Periodic cells of alternating semiconductor and contact, each with two interfaces and its own orientation of the contact, which takes the strain. The learned potential PET-MAD chose each cell's endings and arrangement. Our DFT code then relaxed all but the semiconductor's middle in r²SCAN (PAW, 480 eV). A barrier joins r²SCAN's Fermi level to the bulk's HSE06 band edges through the electrostatic potential in that middle, with spin–orbit coupling in the valence edge. It and the interface energy are means of the cell's two interfaces. The interface energy is against the bulk semiconductor and the strained contact, whose strain energy is the learned potential's, at the chemical potentials given, which are in the middle of any range that is left free, and against the pure element for any added atoms. That with no reservoir has each cell at the potentials that favour it least, of those that the two crystals allow. A relaxation has settled once its forces are under 0.12 eV/Å and the next step promises under 0.03 eV, or once they are under 0.35 eV/Å and two steps have gained under 0.03 eV.", "check_against_measurements": {"summary": "This method failed its comparison with measurements on such contacts. Against published hole barriers of 38 contacts on bare or terminated diamond, it was 0.62 eV off (root mean square), and 0.31 eV too high on average. The difference between two contacts or terminations was 0.66 eV off, which ties with the 0.67 eV of predicting none. Compounds and interface energies are unchecked. That comparison came before terminated faces were made to keep their order, and a rerun of most of those cases was no better. The calculated gap is 5.30 eV, against a measured 5.47 (as quoted by Baumann and Nemanich, Journal of Applied Physics 83, 2072, 1998). So these values are this method's, and aren't known to be a real contact's.", "properties": {}}, "notes": ["every interface is clean and at 0 K; the search lets the outer 3 to 4 Å of each crystal mix, which for a reactive metal can take up most or all of the contact, as that may be only 11 Å thick", "the search is short and can miss the lowest arrangement, and the barriers have no image lowering or band bending", "the k-mesh is shifted to leave out the zone's centre, so states at a band's very edge aren't sampled; a negative barrier means that the Fermi level lies in the band, and its size is rough", "VASP supplied the band edges' small steps from the k-mesh to the true extrema, and the spin–orbit shift"], "electron_barrier_eV": 4.35, "hole_barrier_eV": 0.95, "hse06_band_gap_eV": 5.3, "interface_energy_J_per_m2": 3.97, "interface_energy_with_no_reservoir_J_per_m2": 3.97, "values_are": "means over the cells", "cells_without_a_result": 0, "barrier_standard_error_eV": 0.08, "barrier_standard_error_is": "from the 0.14 eV by which such a contact's cells usually scatter", "chemical_potentials_against_the_elements_eV": {"C": 0.0, "Cu": 0.0}, "cells": [{"contact_face": "(111)", "contact_strains_percent": [-0.4, -0.4], "area_angstrom2": 22.0, "formula": "C72Cu28", "electron_barrier_eV": 4.38, "hole_barrier_eV": 0.92, "interface_energy_J_per_m2": 3.99, "k_mesh": [6, 6, 1], "largest_force_eV_per_angstrom": 0.306, "relaxation_settled": true, "thickest_mixed_layer_angstrom": 0.0, "contact_atoms": 28, "contact_atoms_over_3.6_angstrom_from_the_semiconductors": 20, "structure_from_the_learned_potential": {"lattice_angstrom": [[5.035, 0.0, 0.0], [-2.518, 4.361, 0.0], [2.506, -0.02, 33.471]], "species": ["Cu", "Cu", "Cu", "Cu", "Cu", "Cu", "Cu", "Cu", "C", "C", "C", "C", "C", "C", "C", "C", "C", "C", "C", "C", "C", "C", "C", "C", "C", "C", "C", "C", "C", "C", "C", "C", "C", "C", "C", "C", "C", "C", "C", "C", "C", "C", "C", "C", "C", "C", "C", "C", "C", "C", "C", "C", "C", "C", "C", "C", "C", "C", "C", "C", "C", "C", "C", "C", "C", "C", "C", "C", "C", "C", "C", "C", "C", "C", "C", "C", "C", "C", "C", "C", "Cu", "Cu", "Cu", "Cu", "Cu", "Cu", "Cu", "Cu", "Cu", "Cu", "Cu", "Cu", "Cu", "Cu", "Cu", "Cu", "Cu", "Cu", "Cu", "Cu"], "cartesian_positions_angstrom": [[-0.002, 1.464, -12.577], [1.257, 3.645, -12.577], [2.516, 1.465, -12.577], [-1.261, 3.645, -12.577], [3.773, 0.739, -10.505], [-0.003, 2.92, -10.505], [2.515, 2.92, -10.505], [1.256, 0.739, -10.505], [3.784, 0.74, -8.462], [0.014, 2.92, -8.462], [2.531, 2.923, -8.461], [1.268, 0.744, -8.462], [1.272, 3.648, -8.005], [0.008, 1.467, -8.006], [-1.243, 3.65, -8.009], [2.528, 1.469, -8.006], [0.015, 1.465, -6.415], [1.274, 3.646, -6.414], [-1.246, 3.643, -6.417], [2.531, 1.463, -6.415], [0.014, 4.37, -5.916], [1.274, 2.192, -5.915], [-1.245, 2.189, -5.917], [2.534, 4.373, -5.916], [1.265, 2.186, -4.367], [2.527, 0.006, -4.366], [3.783, 2.188, -4.366], [-2.509, 4.366, -4.367], [1.268, 0.734, -3.854], [0.008, 2.913, -3.854], [3.787, 0.734, -3.854], [2.523, 2.913, -3.853], [1.259, 0.727, -2.313], [0.0, 2.907, -2.313], [3.777, 0.727, -2.313], [2.518, 2.907, -2.313], [2.518, 1.454, -1.799], [1.259, 3.634, -1.799], [0.0, 1.454, -1.799], [-1.259, 3.634, -1.799], [2.518, 1.454, -0.257], [1.259, 3.634, -0.257], [0.0, 1.454, -0.257], [-1.259, 3.634, -0.257], [-1.259, 2.18, 0.257], [-2.518, 4.361, 0.257], [1.259, 2.18, 0.257], [0.0, 4.361, 0.257], [-1.259, 2.18, 1.799], [-2.518, 4.361, 1.799], [1.259, 2.18, 1.799], [0.0, 4.361, 1.799], [0.0, 2.907, 2.313], [1.259, 0.727, 2.313], [2.518, 2.907, 2.313], [3.777, 0.727, 2.313], [-0.005, 2.91, 3.854], [1.254, 0.728, 3.853], [2.512, 2.908, 3.855], [3.771, 0.728, 3.855], [1.254, 3.634, 4.366], [-0.006, 1.456, 4.366], [-1.265, 3.635, 4.367], [2.512, 1.455, 4.366], [-0.007, 1.455, 5.916], [1.25, 3.634, 5.915], [-1.27, 3.634, 5.916], [2.512, 1.452, 5.914], [1.254, 2.18, 6.416], [5.026, 0.001, 6.415], [3.769, 2.181, 6.416], [-0.01, 4.36, 6.416], [1.266, 2.181, 8.006], [2.521, 4.362, 8.004], [0.004, 4.36, 8.004], [3.782, 2.18, 8.005], [3.78, 0.726, 8.462], [1.263, 0.726, 8.461], [0.005, 2.907, 8.462], [2.524, 2.909, 8.462], [3.768, 0.729, 10.507], [1.251, 0.729, 10.507], [-0.008, 2.91, 10.507], [2.51, 2.91, 10.507], [-0.009, 4.361, 12.579], [2.509, 4.361, 12.579], [3.768, 2.18, 12.579], [1.25, 2.18, 12.579], [-0.01, 1.453, 14.666], [-1.268, 3.633, 14.666], [2.508, 1.453, 14.666], [1.249, 3.633, 14.666], [3.766, 0.724, 16.737], [2.507, 2.904, 16.737], [1.248, 0.724, 16.737], [-0.01, 2.904, 16.737], [2.506, -0.006, 18.808], [1.248, 2.175, 18.808], [5.024, -0.006, 18.808], [3.765, 2.175, 18.808]]}, "structure_relaxed_in_r2scan": {"lattice_angstrom": [[5.035, 0.0, 0.0], [-2.518, 4.361, 0.0], [2.492, 0.023, 33.407]], "species": ["Cu", "Cu", "Cu", "Cu", "Cu", "Cu", "Cu", "Cu", "C", "C", "C", "C", "C", "C", "C", "C", "C", "C", "C", "C", "C", "C", "C", "C", "C", "C", "C", "C", "C", "C", "C", "C", "C", "C", "C", "C", "C", "C", "C", "C", "C", "C", "C", "C", "C", "C", "C", "C", "C", "C", "C", "C", "C", "C", "C", "C", "C", "C", "C", "C", "C", "C", "C", "C", "C", "C", "C", "C", "C", "C", "C", "C", "C", "C", "C", "C", "C", "C", "C", "C", "Cu", "Cu", "Cu", "Cu", "Cu", "Cu", "Cu", "Cu", "Cu", "Cu", "Cu", "Cu", "Cu", "Cu", "Cu", "Cu", "Cu", "Cu", "Cu", "Cu"], "cartesian_positions_angstrom": [[-0.017, 1.444, -12.564], [1.242, 3.624, -12.564], [2.5, 1.444, -12.564], [-1.276, 3.624, -12.564], [3.761, 0.715, -10.489], [-0.016, 2.895, -10.489], [2.502, 2.895, -10.489], [1.243, 0.715, -10.49], [3.766, 0.718, -8.457], [-0.012, 2.899, -8.456], [2.509, 2.902, -8.458], [1.249, 0.719, -8.459], [1.249, 3.625, -8.005], [-0.009, 1.444, -8.005], [-1.27, 3.629, -8.008], [2.506, 1.448, -8.008], [-0.002, 1.449, -6.417], [1.257, 3.629, -6.417], [-1.263, 3.628, -6.421], [2.515, 1.448, -6.42], [-0.003, 4.356, -5.918], [1.258, 2.176, -5.916], [-1.262, 2.174, -5.917], [2.515, 4.356, -5.916], [1.256, 2.176, -4.364], [2.517, -0.003, -4.365], [3.774, 2.177, -4.364], [-2.52, 4.357, -4.363], [1.259, 0.724, -3.851], [-0.002, 2.904, -3.855], [3.775, 0.724, -3.853], [2.515, 2.903, -3.853], [1.259, 0.727, -2.313], [0.0, 2.907, -2.313], [3.777, 0.727, -2.313], [2.518, 2.907, -2.313], [2.518, 1.454, -1.799], [1.259, 3.634, -1.799], [0.0, 1.454, -1.799], [-1.259, 3.634, -1.799], [2.518, 1.454, -0.257], [1.259, 3.634, -0.257], [0.0, 1.454, -0.257], [-1.259, 3.634, -0.257], [-1.259, 2.18, 0.257], [-2.518, 4.361, 0.257], [1.259, 2.18, 0.257], [0.0, 4.361, 0.257], [-1.259, 2.18, 1.799], [-2.518, 4.361, 1.799], [1.259, 2.18, 1.799], [0.0, 4.361, 1.799], [0.0, 2.907, 2.313], [1.259, 0.727, 2.313], [2.518, 2.907, 2.313], [3.777, 0.727, 2.313], [-0.006, 2.903, 3.856], [1.251, 0.73, 3.855], [2.514, 2.904, 3.853], [3.773, 0.73, 3.852], [1.255, 3.634, 4.361], [-0.007, 1.452, 4.373], [-1.265, 3.634, 4.359], [2.513, 1.452, 4.369], [-0.005, 1.453, 5.923], [1.25, 3.631, 5.916], [-1.266, 3.633, 5.91], [2.51, 1.45, 5.922], [1.254, 2.18, 6.42], [5.028, -0.004, 6.421], [3.77, 2.181, 6.423], [-0.008, 4.356, 6.417], [1.264, 2.179, 8.006], [2.521, 4.359, 8.009], [0.004, 4.36, 8.005], [3.78, 2.179, 8.01], [3.778, 0.725, 8.455], [1.262, 0.726, 8.453], [0.004, 2.905, 8.453], [2.519, 2.905, 8.454], [3.767, 0.726, 10.487], [1.249, 0.726, 10.486], [-0.01, 2.907, 10.486], [2.508, 2.907, 10.486], [-0.004, 4.357, 12.563], [2.513, 4.357, 12.563], [3.772, 2.176, 12.563], [1.255, 2.176, 12.563], [-0.015, 1.455, 14.636], [-1.274, 3.636, 14.636], [2.503, 1.455, 14.636], [1.244, 3.636, 14.636], [3.756, 0.731, 16.704], [2.497, 2.911, 16.704], [1.238, 0.731, 16.704], [-0.021, 2.911, 16.704], [2.49, 0.006, 18.772], [1.231, 2.187, 18.772], [5.008, 0.006, 18.772], [3.749, 2.187, 18.772]]}}, {"contact_face": "(111)", "contact_strains_percent": [-0.4, -0.4], "area_angstrom2": 22.0, "formula": "C80Cu28", "electron_barrier_eV": 4.39, "hole_barrier_eV": 0.91, "interface_energy_J_per_m2": 3.93, "k_mesh": [6, 6, 1], "largest_force_eV_per_angstrom": 0.154, "relaxation_settled": true, "thickest_mixed_layer_angstrom": 0.0, "contact_atoms": 28, "contact_atoms_over_3.6_angstrom_from_the_semiconductors": 20, "structure_from_the_learned_potential": {"lattice_angstrom": [[5.035, 0.0, 0.0], [-2.518, 4.361, 0.0], [-0.009, -1.453, 35.512]], "species": ["Cu", "Cu", "Cu", "Cu", "Cu", "Cu", "Cu", "Cu", "C", "C", "C", "C", "C", "C", "C", "C", "C", "C", "C", "C", "C", "C", "C", "C", "C", "C", "C", "C", "C", "C", "C", "C", "C", "C", "C", "C", "C", "C", "C", "C", "C", "C", "C", "C", "C", "C", "C", "C", "C", "C", "C", "C", "C", "C", "C", "C", "C", "C", "C", "C", "C", "C", "C", "C", "C", "C", "C", "C", "C", "C", "C", "C", "C", "C", "C", "C", "C", "C", "C", "C", "C", "C", "C", "C", "C", "C", "C", "C", "Cu", "Cu", "Cu", "Cu", "Cu", "Cu", "Cu", "Cu", "Cu", "Cu", "Cu", "Cu", "Cu", "Cu", "Cu", "Cu", "Cu", "Cu", "Cu", "Cu"], "cartesian_positions_angstrom": [[-0.007, 1.452, -14.621], [2.511, 1.452, -14.621], [-1.266, 3.632, -14.621], [1.252, 3.632, -14.621], [1.25, 2.181, -12.548], [2.508, 4.361, -12.548], [3.768, 2.181, -12.546], [-0.009, 4.361, -12.547], [1.262, 2.181, -10.507], [2.518, 4.362, -10.507], [3.783, 2.179, -10.502], [0.008, 4.362, -10.505], [1.262, 0.727, -10.052], [2.521, 2.91, -10.056], [0.006, 2.911, -10.051], [3.782, 0.727, -10.049], [1.266, 0.731, -8.46], [2.522, 2.909, -8.462], [3.781, 0.731, -8.462], [0.005, 2.91, -8.461], [0.005, 1.453, -7.964], [1.262, 3.639, -7.961], [2.523, 1.45, -7.964], [-1.252, 3.636, -7.963], [0.005, 1.453, -6.411], [1.263, 3.635, -6.41], [2.522, 1.453, -6.415], [-1.254, 3.633, -6.413], [1.264, 2.181, -5.905], [0.004, 4.363, -5.896], [2.522, 4.363, -5.899], [3.781, 2.178, -5.902], [1.262, 2.178, -4.362], [2.523, 4.361, -4.362], [2.516, 0.001, -4.359], [-1.257, 2.182, -4.365], [1.262, 0.726, -3.849], [0.003, 2.91, -3.85], [3.778, 0.726, -3.848], [2.519, 2.909, -3.848], [1.259, 0.727, -2.313], [0.0, 2.907, -2.313], [3.777, 0.727, -2.313], [2.518, 2.907, -2.313], [2.518, 1.454, -1.799], [1.259, 3.634, -1.799], [0.0, 1.454, -1.799], [-1.259, 3.634, -1.799], [2.518, 1.454, -0.257], [1.259, 3.634, -0.257], [0.0, 1.454, -0.257], [-1.259, 3.634, -0.257], [-1.259, 2.18, 0.257], [-2.518, 4.361, 0.257], [1.259, 2.18, 0.257], [0.0, 4.361, 0.257], [-1.259, 2.18, 1.799], [-2.518, 4.361, 1.799], [1.259, 2.18, 1.799], [0.0, 4.361, 1.799], [0.0, 2.907, 2.313], [1.259, 0.727, 2.313], [2.518, 2.907, 2.313], [3.777, 0.727, 2.313], [-0.002, 2.906, 3.85], [1.259, 0.72, 3.851], [2.518, 2.905, 3.848], [3.776, 0.724, 3.852], [-1.262, 3.631, 4.366], [1.262, 3.63, 4.364], [0.002, 1.448, 4.362], [2.515, 1.451, 4.36], [1.26, 3.624, 5.915], [-1.263, 3.632, 5.912], [0.003, 1.448, 5.911], [2.514, 1.45, 5.912], [-1.26, 2.174, 6.415], [1.259, 2.172, 6.413], [2.516, -0.006, 6.412], [-0.002, -0.004, 6.415], [2.516, -0.006, 8.002], [-0.001, -0.007, 8.001], [-1.26, 2.17, 8.001], [1.261, 2.17, 7.993], [3.778, 0.72, 8.459], [0.003, 2.892, 8.452], [1.256, 0.722, 8.456], [2.515, 2.896, 8.452], [3.764, 0.721, 10.502], [-0.012, 2.901, 10.5], [1.247, 0.721, 10.502], [2.506, 2.901, 10.501], [-0.009, 1.446, 12.576], [2.508, 1.446, 12.576], [1.25, 3.626, 12.576], [-1.268, 3.626, 12.576], [2.507, -0.005, 14.662], [1.248, 2.175, 14.663], [5.025, -0.005, 14.662], [3.766, 2.175, 14.663], [1.247, 0.723, 16.734], [-0.012, 2.903, 16.734], [3.765, 0.723, 16.734], [2.506, 2.903, 16.734], [-0.014, 1.451, 18.805], [-1.272, 3.632, 18.805], [2.504, 1.451, 18.805], [1.245, 3.632, 18.805]]}, "structure_relaxed_in_r2scan": {"lattice_angstrom": [[5.035, 0.0, 0.0], [-2.518, 4.361, 0.0], [0.089, -1.516, 35.431]], "species": ["Cu", "Cu", "Cu", "Cu", "Cu", "Cu", "Cu", "Cu", "C", "C", "C", "C", "C", "C", "C", "C", "C", "C", "C", "C", "C", "C", "C", "C", "C", "C", "C", "C", "C", "C", "C", "C", "C", "C", "C", "C", "C", "C", "C", "C", "C", "C", "C", "C", "C", "C", "C", "C", "C", "C", "C", "C", "C", "C", "C", "C", "C", "C", "C", "C", "C", "C", "C", "C", "C", "C", "C", "C", "C", "C", "C", "C", "C", "C", "C", "C", "C", "C", "C", "C", "C", "C", "C", "C", "C", "C", "C", "C", "Cu", "Cu", "Cu", "Cu", "Cu", "Cu", "Cu", "Cu", "Cu", "Cu", "Cu", "Cu", "Cu", "Cu", "Cu", "Cu", "Cu", "Cu", "Cu", "Cu"], "cartesian_positions_angstrom": [[-0.042, 1.479, -14.609], [2.475, 1.479, -14.609], [-1.301, 3.659, -14.609], [1.216, 3.659, -14.609], [1.218, 2.205, -12.539], [2.477, 4.386, -12.538], [3.736, 2.205, -12.539], [-0.04, 4.386, -12.539], [1.26, 2.188, -10.513], [2.519, 4.368, -10.512], [3.776, 2.188, -10.512], [-0.001, 4.368, -10.514], [1.26, 0.735, -10.062], [2.518, 2.915, -10.063], [0.001, 2.914, -10.064], [3.776, 0.733, -10.064], [1.266, 0.72, -8.475], [2.525, 2.903, -8.477], [3.784, 0.721, -8.476], [0.007, 2.903, -8.477], [0.008, 1.449, -7.975], [1.266, 3.628, -7.973], [2.524, 1.448, -7.976], [-1.252, 3.628, -7.973], [0.006, 1.441, -6.424], [1.266, 3.624, -6.423], [2.524, 1.441, -6.425], [-1.252, 3.625, -6.423], [1.265, 2.17, -5.914], [0.007, 4.35, -5.91], [2.524, 4.35, -5.909], [3.783, 2.17, -5.915], [1.263, 2.172, -4.369], [2.522, 4.353, -4.366], [2.524, -0.009, -4.367], [-1.255, 2.171, -4.372], [1.264, 0.718, -3.855], [0.004, 2.898, -3.855], [3.781, 0.719, -3.852], [2.523, 2.898, -3.855], [1.259, 0.727, -2.313], [0.0, 2.907, -2.313], [3.777, 0.727, -2.313], [2.518, 2.907, -2.313], [2.518, 1.454, -1.799], [1.259, 3.634, -1.799], [0.0, 1.454, -1.799], [-1.259, 3.634, -1.799], [2.518, 1.454, -0.257], [1.259, 3.634, -0.257], [0.0, 1.454, -0.257], [-1.259, 3.634, -0.257], [-1.259, 2.18, 0.257], [-2.518, 4.361, 0.257], [1.259, 2.18, 0.257], [0.0, 4.361, 0.257], [-1.259, 2.18, 1.799], [-2.518, 4.361, 1.799], [1.259, 2.18, 1.799], [0.0, 4.361, 1.799], [0.0, 2.907, 2.313], [1.259, 0.727, 2.313], [2.518, 2.907, 2.313], [3.777, 0.727, 2.313], [-0.0, 2.908, 3.855], [1.258, 0.728, 3.854], [2.516, 2.908, 3.855], [3.775, 0.727, 3.857], [-1.26, 3.636, 4.368], [1.259, 3.634, 4.368], [-0.0, 1.454, 4.366], [2.516, 1.455, 4.367], [1.258, 3.632, 5.918], [-1.261, 3.633, 5.92], [-0.001, 1.452, 5.916], [2.516, 1.452, 5.918], [-1.26, 2.178, 6.42], [1.257, 2.178, 6.422], [2.517, -0.001, 6.419], [-0.002, -0.0, 6.42], [2.518, -0.005, 8.006], [0.002, -0.005, 8.008], [-1.258, 2.175, 8.007], [1.259, 2.175, 8.01], [3.778, 0.721, 8.456], [-0.0, 2.902, 8.458], [1.261, 0.72, 8.459], [2.52, 2.902, 8.458], [3.796, 0.708, 10.484], [0.019, 2.888, 10.485], [1.278, 0.708, 10.485], [2.536, 2.888, 10.485], [0.013, 1.436, 12.558], [2.531, 1.436, 12.558], [1.272, 3.617, 12.558], [-1.246, 3.617, 12.557], [2.538, -0.022, 14.625], [1.279, 2.159, 14.625], [5.056, -0.022, 14.625], [3.797, 2.159, 14.625], [1.282, 0.704, 16.692], [0.024, 2.884, 16.692], [3.8, 0.704, 16.692], [2.541, 2.884, 16.692], [0.029, 1.427, 18.758], [-1.23, 3.607, 18.758], [2.547, 1.427, 18.758], [1.288, 3.607, 18.758]]}}, {"contact_face": "(111)", "contact_strains_percent": [-0.4, -0.4], "area_angstrom2": 38.4, "formula": "C140Cu49", "electron_barrier_eV": 4.28, "hole_barrier_eV": 1.01, "interface_energy_J_per_m2": 3.99, "k_mesh": [6, 6, 1], "largest_force_eV_per_angstrom": 0.272, "relaxation_settled": true, "thickest_mixed_layer_angstrom": 0.0, "contact_atoms": 49, "contact_atoms_over_3.6_angstrom_from_the_semiconductors": 35, "structure_from_the_learned_potential": {"lattice_angstrom": [[-1.259, 6.541, 0.0], [-5.035, -4.361, 0.0], [-0.122, -0.557, 35.335]], "species": ["Cu", "Cu", "Cu", "Cu", "Cu", "Cu", "Cu", "Cu", "Cu", "Cu", "Cu", "Cu", "Cu", "Cu", "C", "C", "C", "C", "C", "C", "C", "C", "C", "C", "C", "C", "C", "C", "C", "C", "C", "C", "C", "C", "C", "C", "C", "C", "C", "C", "C", "C", "C", "C", "C", "C", "C", "C", "C", "C", "C", "C", "C", "C", "C", "C", "C", "C", "C", "C", "C", "C", "C", "C", "C", "C", "C", "C", "C", "C", "C", "C", "C", "C", "C", "C", "C", "C", "C", "C", "C", "C", "C", "C", "C", "C", "C", "C", "C", "C", "C", "C", "C", "C", "C", "C", "C", "C", "C", "C", "C", "C", "C", "C", "C", "C", "C", "C", "C", "C", "C", "C", "C", "C", "C", "C", "C", "C", "C", "C", "C", "C", "C", "C", "C", "C", "C", "C", "C", "C", "C", "C", "C", "C", "C", "C", "C", "C", "C", "C", "C", "C", "C", "C", "C", "C", "C", "C", "C", "C", "C", "C", "C", "C", "Cu", "Cu", "Cu", "Cu", "Cu", "Cu", "Cu", "Cu", "Cu", "Cu", "Cu", "Cu", "Cu", "Cu", "Cu", "Cu", "Cu", "Cu", "Cu", "Cu", "Cu", "Cu", "Cu", "Cu", "Cu", "Cu", "Cu", "Cu", "Cu", "Cu", "Cu", "Cu", "Cu", "Cu", "Cu"], "cartesian_positions_angstrom": [[-2.232, -0.386, -12.523], [-4.914, -3.831, -12.522], [-3.842, 3.658, -12.515], [-1.85, 2.107, -12.516], [-4.198, 1.184, -12.476], [-1.516, 4.583, -12.47], [-4.547, -1.331, -12.463], [-1.313, 0.743, -10.491], [-3.041, 4.844, -10.432], [-3.215, 2.37, -10.427], [-3.664, -0.077, -10.41], [-5.717, 1.322, -10.412], [-4.012, -2.771, -10.42], [-0.883, 3.2, -10.387], [-2.529, 2.897, -8.476], [-5.042, -1.458, -8.478], [-1.256, 5.1, -8.476], [-5.04, 2.924, -8.477], [-3.772, 0.724, -8.475], [-2.507, -1.458, -8.472], [-1.259, 0.726, -8.457], [-1.261, 3.639, -8.03], [-3.777, -0.729, -8.029], [-5.03, 1.458, -8.028], [-2.514, 1.446, -8.009], [-5.042, -2.908, -8.005], [-1.257, -0.724, -8.008], [-3.777, 3.635, -8.0], [-1.257, -0.726, -6.422], [-1.256, 3.636, -6.422], [-2.513, 1.459, -6.423], [-3.778, -0.726, -6.423], [-5.03, 1.458, -6.424], [-5.03, -2.902, -6.419], [-3.775, 3.639, -6.42], [-5.034, 0.005, -5.925], [-3.772, 2.186, -5.922], [-2.516, 4.36, -5.92], [-2.517, 0.003, -5.918], [-6.291, 2.184, -5.92], [-1.254, 2.183, -5.918], [-3.774, -2.178, -5.917], [-3.773, 2.181, -4.376], [-2.514, 4.362, -4.376], [-3.774, -2.181, -4.371], [-5.037, 0.004, -4.376], [-1.261, 2.177, -4.372], [-5.037, -4.36, -4.372], [-2.52, -0.001, -4.37], [-5.036, -1.452, -3.861], [-1.259, 5.088, -3.855], [-3.78, 0.729, -3.855], [-5.033, 2.905, -3.857], [-1.26, 0.725, -3.851], [-2.516, 2.911, -3.857], [-2.515, -1.457, -3.856], [-5.036, -1.454, -2.313], [-1.259, 5.088, -2.313], [-3.777, 0.727, -2.313], [-5.036, 2.907, -2.313], [-1.259, 0.727, -2.313], [-2.518, 2.907, -2.313], [-2.518, -1.454, -2.313], [-3.777, -0.727, -1.799], [-5.036, 1.454, -1.799], [-2.518, 1.454, -1.799], [-3.777, 3.634, -1.799], [-5.036, -2.907, -1.799], [-1.259, 3.634, -1.799], [-1.259, -0.727, -1.799], [-3.777, -0.727, -0.257], [-5.036, 1.454, -0.257], [-2.518, 1.454, -0.257], [-3.777, 3.634, -0.257], [-5.036, -2.907, -0.257], [-1.259, 3.634, -0.257], [-1.259, -0.727, -0.257], [-2.518, 0.0, 0.257], [-3.777, 2.18, 0.257], [-1.259, 2.18, 0.257], [-2.518, 4.361, 0.257], [-3.777, -2.18, 0.257], [-5.036, 0.0, 0.257], [-1.259, 6.541, 0.257], [-2.518, 0.0, 1.799], [-3.777, 2.18, 1.799], [-1.259, 2.18, 1.799], [-2.518, 4.361, 1.799], [-3.777, -2.18, 1.799], [-5.036, 0.0, 1.799], [-1.259, 6.541, 1.799], [-1.259, 0.727, 2.313], [-2.518, 2.907, 2.313], [-5.036, -1.454, 2.313], [-1.259, 5.088, 2.313], [-2.518, -1.454, 2.313], [-3.777, 0.727, 2.313], [-5.036, 2.907, 2.313], [-1.26, 0.734, 3.857], [-2.522, 2.915, 3.853], [-5.041, -1.446, 3.856], [-1.266, 5.091, 3.854], [-2.527, -1.453, 3.852], [-3.783, 0.733, 3.856], [-5.039, 2.906, 3.855], [-3.781, -0.722, 4.367], [-5.044, 1.455, 4.369], [-2.521, 1.463, 4.358], [-1.267, -0.724, 4.358], [-5.034, -2.9, 4.363], [-3.781, 3.636, 4.36], [-1.265, 3.64, 4.36], [-2.524, 1.461, 5.898], [-3.78, -0.722, 5.906], [-5.038, -2.904, 5.903], [-1.268, -0.719, 5.9], [-1.26, 3.636, 5.899], [-5.042, 1.456, 5.906], [-3.78, 3.638, 5.897], [-3.784, 2.187, 6.408], [-2.524, 0.01, 6.412], [-1.262, 2.18, 6.411], [-3.776, -2.178, 6.412], [-2.521, 4.366, 6.401], [-5.038, 0.004, 6.414], [-6.301, 2.183, 6.418], [-3.786, 2.186, 7.959], [-3.778, -2.177, 7.962], [-2.518, -0.0, 7.961], [-1.262, 2.187, 7.959], [-2.518, 4.367, 7.951], [-0.005, 0.002, 7.972], [-5.037, 0.0, 7.962], [-2.523, 2.912, 8.455], [-2.516, -1.453, 8.46], [-3.778, 0.731, 8.456], [-1.263, 0.736, 8.46], [-5.042, 2.911, 8.467], [-5.039, -1.453, 8.462], [-1.26, 5.088, 8.462], [-2.523, 2.907, 10.035], [-2.528, -1.452, 10.041], [-3.783, 0.717, 10.037], [-5.041, -1.462, 10.044], [-1.268, 0.732, 10.062], [-5.036, 2.9, 10.068], [-1.269, 5.084, 10.064], [-3.786, -0.732, 10.493], [-1.261, 3.618, 10.514], [-3.77, 3.641, 10.515], [-5.033, -2.913, 10.514], [-1.273, -0.722, 10.512], [-2.54, 1.458, 10.512], [-5.04, 1.438, 10.513], [-4.22, -3.188, 12.442], [-5.667, 0.875, 12.446], [-1.428, 0.088, 12.446], [-1.086, 2.792, 12.468], [-3.142, 4.177, 12.47], [-3.311, 1.704, 12.47], [-3.775, -0.738, 12.532], [-0.551, 1.342, 14.508], [-4.836, 1.968, 14.509], [-2.153, 5.365, 14.512], [-2.512, 2.891, 14.557], [-3.244, -2.099, 14.56], [-5.212, -0.521, 14.561], [-2.861, 0.394, 14.564], [-6.292, 2.166, 16.59], [-3.956, 3.095, 16.62], [-4.679, -1.882, 16.62], [-1.62, 4.04, 16.624], [-2.334, -0.952, 16.621], [-4.312, 0.614, 16.62], [-1.967, 1.545, 16.623], [-4.139, -3.235, 18.68], [-3.061, 4.243, 18.69], [-3.779, -0.739, 18.692], [-5.755, 0.817, 18.687], [-1.435, 0.193, 18.685], [-3.413, 1.752, 18.687], [-1.076, 2.69, 18.698], [-3.249, -2.092, 20.755], [-2.162, 5.381, 20.756], [-2.88, 0.406, 20.755], [-4.854, 1.955, 20.75], [-0.537, 1.337, 20.759], [-2.519, 2.9, 20.758], [-5.217, -0.532, 20.786]]}, "structure_relaxed_in_r2scan": {"lattice_angstrom": [[-1.259, 6.541, 0.0], [-5.035, -4.361, 0.0], [-0.121, -0.609, 35.264]], "species": ["Cu", "Cu", "Cu", "Cu", "Cu", "Cu", "Cu", "Cu", "Cu", "Cu", "Cu", "Cu", "Cu", "Cu", "C", "C", "C", "C", "C", "C", "C", "C", "C", "C", "C", "C", "C", "C", "C", "C", "C", "C", "C", "C", "C", "C", "C", "C", "C", "C", "C", "C", "C", "C", "C", "C", "C", "C", "C", "C", "C", "C", "C", "C", "C", "C", "C", "C", "C", "C", "C", "C", "C", "C", "C", "C", "C", "C", "C", "C", "C", "C", "C", "C", "C", "C", "C", "C", "C", "C", "C", "C", "C", "C", "C", "C", "C", "C", "C", "C", "C", "C", "C", "C", "C", "C", "C", "C", "C", "C", "C", "C", "C", "C", "C", "C", "C", "C", "C", "C", "C", "C", "C", "C", "C", "C", "C", "C", "C", "C", "C", "C", "C", "C", "C", "C", "C", "C", "C", "C", "C", "C", "C", "C", "C", "C", "C", "C", "C", "C", "C", "C", "C", "C", "C", "C", "C", "C", "C", "C", "C", "C", "C", "C", "Cu", "Cu", "Cu", "Cu", "Cu", "Cu", "Cu", "Cu", "Cu", "Cu", "Cu", "Cu", "Cu", "Cu", "Cu", "Cu", "Cu", "Cu", "Cu", "Cu", "Cu", "Cu", "Cu", "Cu", "Cu", "Cu", "Cu", "Cu", "Cu", "Cu", "Cu", "Cu", "Cu", "Cu", "Cu"], "cartesian_positions_angstrom": [[-2.239, -0.381, -12.493], [-4.916, -3.816, -12.488], [-3.844, 3.666, -12.477], [-1.857, 2.115, -12.488], [-4.203, 1.189, -12.445], [-1.511, 4.596, -12.446], [-4.559, -1.319, -12.43], [-1.33, 0.765, -10.494], [-2.994, 4.844, -10.404], [-3.275, 2.332, -10.39], [-3.671, -0.142, -10.367], [-5.668, 1.369, -10.373], [-4.05, -2.698, -10.37], [-0.979, 3.259, -10.336], [-2.524, 2.896, -8.47], [-5.035, -1.46, -8.47], [-1.265, 5.091, -8.468], [-5.04, 2.915, -8.471], [-3.773, 0.726, -8.465], [-2.509, -1.458, -8.47], [-1.26, 0.722, -8.455], [-1.264, 3.634, -8.014], [-3.775, -0.734, -8.011], [-5.033, 1.453, -8.012], [-2.511, 1.447, -7.996], [-5.045, -2.912, -7.997], [-1.261, -0.723, -7.997], [-3.776, 3.632, -8.001], [-1.26, -0.726, -6.419], [-1.259, 3.635, -6.428], [-2.518, 1.452, -6.42], [-3.775, -0.73, -6.426], [-5.035, 1.456, -6.426], [-5.037, -2.909, -6.419], [-3.775, 3.633, -6.424], [-5.034, 0.0, -5.928], [-3.775, 2.178, -5.921], [-2.516, 4.36, -5.922], [-2.518, -0.001, -5.921], [-6.296, 2.179, -5.919], [-1.261, 2.18, -5.922], [-3.776, -2.181, -5.922], [-3.777, 2.18, -4.371], [-2.518, 4.36, -4.372], [-3.777, -2.18, -4.371], [-5.036, 0.0, -4.374], [-1.26, 2.182, -4.372], [-5.036, -4.362, -4.37], [-2.518, -0.001, -4.372], [-5.036, -1.453, -3.856], [-1.259, 5.086, -3.857], [-3.776, 0.725, -3.858], [-5.035, 2.906, -3.856], [-1.26, 0.728, -3.858], [-2.518, 2.906, -3.855], [-2.517, -1.454, -3.856], [-5.036, -1.454, -2.313], [-1.259, 5.088, -2.313], [-3.777, 0.727, -2.313], [-5.036, 2.907, -2.313], [-1.259, 0.727, -2.313], [-2.518, 2.907, -2.313], [-2.518, -1.454, -2.313], [-3.777, -0.727, -1.799], [-5.036, 1.454, -1.799], [-2.518, 1.454, -1.799], [-3.777, 3.634, -1.799], [-5.036, -2.907, -1.799], [-1.259, 3.634, -1.799], [-1.259, -0.727, -1.799], [-3.777, -0.727, -0.257], [-5.036, 1.454, -0.257], [-2.518, 1.454, -0.257], [-3.777, 3.634, -0.257], [-5.036, -2.907, -0.257], [-1.259, 3.634, -0.257], [-1.259, -0.727, -0.257], [-2.518, 0.0, 0.257], [-3.777, 2.18, 0.257], [-1.259, 2.18, 0.257], [-2.518, 4.361, 0.257], [-3.777, -2.18, 0.257], [-5.036, 0.0, 0.257], [-1.259, 6.541, 0.257], [-2.518, 0.0, 1.799], [-3.777, 2.18, 1.799], [-1.259, 2.18, 1.799], [-2.518, 4.361, 1.799], [-3.777, -2.18, 1.799], [-5.036, 0.0, 1.799], [-1.259, 6.541, 1.799], [-1.259, 0.727, 2.313], [-2.518, 2.907, 2.313], [-5.036, -1.454, 2.313], [-1.259, 5.088, 2.313], [-2.518, -1.454, 2.313], [-3.777, 0.727, 2.313], [-5.036, 2.907, 2.313], [-1.264, 0.729, 3.854], [-2.521, 2.912, 3.855], [-5.038, -1.453, 3.855], [-1.256, 5.091, 3.855], [-2.52, -1.449, 3.856], [-3.78, 0.731, 3.854], [-5.041, 2.912, 3.855], [-3.78, -0.723, 4.364], [-5.035, 1.459, 4.372], [-2.521, 1.457, 4.366], [-1.258, -0.725, 4.364], [-5.042, -2.906, 4.37], [-3.78, 3.638, 4.368], [-1.26, 3.636, 4.368], [-2.518, 1.454, 5.909], [-3.775, -0.723, 5.908], [-5.036, -2.905, 5.914], [-1.258, -0.726, 5.909], [-1.252, 3.637, 5.911], [-5.032, 1.454, 5.917], [-3.777, 3.642, 5.913], [-3.773, 2.187, 6.418], [-2.515, 0.0, 6.421], [-1.261, 2.183, 6.42], [-3.779, -2.176, 6.422], [-2.512, 4.361, 6.418], [-5.032, 0.001, 6.429], [-6.294, 2.18, 6.42], [-3.775, 2.187, 7.967], [-3.775, -2.177, 7.97], [-2.514, 0.003, 7.97], [-1.256, 2.18, 7.97], [-2.518, 4.366, 7.967], [0.002, 0.001, 7.972], [-5.028, 0.006, 7.978], [-2.515, 2.912, 8.472], [-2.516, -1.45, 8.474], [-3.769, 0.734, 8.475], [-1.256, 0.73, 8.477], [-5.034, 2.908, 8.477], [-5.034, -1.451, 8.472], [-1.26, 5.088, 8.478], [-2.514, 2.91, 10.051], [-2.522, -1.446, 10.052], [-3.775, 0.718, 10.054], [-5.025, -1.451, 10.05], [-1.26, 0.738, 10.065], [-5.025, 2.904, 10.065], [-1.262, 5.087, 10.068], [-3.776, -0.726, 10.512], [-1.251, 3.625, 10.525], [-3.767, 3.645, 10.522], [-5.031, -2.904, 10.52], [-1.262, -0.723, 10.52], [-2.528, 1.458, 10.526], [-5.029, 1.449, 10.525], [-4.131, -3.227, 12.405], [-5.73, 0.838, 12.42], [-1.43, 0.175, 12.414], [-1.06, 2.734, 12.435], [-3.095, 4.241, 12.449], [-3.371, 1.727, 12.446], [-3.776, -0.738, 12.55], [-0.548, 1.352, 14.49], [-4.853, 1.976, 14.5], [-2.159, 5.384, 14.495], [-2.522, 2.906, 14.533], [-3.248, -2.082, 14.548], [-5.223, -0.514, 14.544], [-2.865, 0.413, 14.543], [-6.302, 2.165, 16.564], [-3.967, 3.089, 16.591], [-4.686, -1.887, 16.59], [-1.63, 4.035, 16.595], [-2.338, -0.954, 16.59], [-4.32, 0.608, 16.593], [-1.978, 1.544, 16.592], [-4.149, -3.251, 18.655], [-3.068, 4.23, 18.66], [-3.781, -0.753, 18.664], [-5.76, 0.803, 18.659], [-1.443, 0.18, 18.656], [-3.416, 1.738, 18.66], [-1.076, 2.678, 18.666], [-3.249, -2.119, 20.728], [-2.164, 5.359, 20.726], [-2.886, 0.381, 20.729], [-4.855, 1.932, 20.724], [-0.54, 1.312, 20.733], [-2.518, 2.878, 20.73], [-5.217, -0.559, 20.755]]}}], "run_times": ["structure search with the learned potential PET-MAD, 3 runs (100 to 189 atoms): 608 to 1,195 s each on 16 vCPUs (AMD EPYC).", "r²SCAN relaxation in our DFT code, 3 runs (100 to 189 atoms): 133 to 1,108 s each on 16 vCPUs (AMD EPYC, Intel Xeon).", "r²SCAN single point in our DFT code (100 atoms): 243 s on 16 vCPUs (AMD EPYC).", "r²SCAN single point in our DFT code, 2 runs (108 to 189 atoms): 81 to 957 s each on 16 vCPUs (AMD EPYC, Intel Xeon)."]}